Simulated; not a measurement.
{"formula": "CaMg2P2", "space_group": "P-3m1", "property": "electronic permittivity and Born charges", "method": {"name": "HSE06 perturbation theory, with the ions held, on the structure from r²SCAN", "program": "dft", "known_error": "In our tests of HSE06 on 19 crystals without moments, the electronic permittivity was typically 2% from the measured one, and at worst 35% too low."}, "notes": ["The indices and the reflectance, at normal incidence, hold well below the gap and above the vibrations, and the polarisability is by Clausius and Mossotti's relation. A single permittivity is a mean over directions, and the single index and the reflectance follow from the mean electronic permittivity. The principal indices are listed lowest first, and the birefringence is their spread.", "Tensors have x along a and y in the plane of a and b, and a Born tensor is that of the atom at its site's listed position, with a row for each direction of the field.", "The structure's stability wasn't tested in HSE06.", "The remaining notes are on the crystal's structure and ground state.", "The gap in r²SCAN is typically 20 to 30% too narrow, by our tests."], "structure": {"cell": {"a": 4.231, "c": 6.948}, "sites": [["Ca", "1a", 0, 0, 0], ["Mg", "2d", "1/3", "2/3", 0.3651], ["P", "2d", "1/3", "2/3", 0.7463]], "relaxed_in": "r²SCAN", "starting_structure": "a calculated one, made by putting other elements into a structure from the Materials Project or the Crystallography Open Database and relaxing it with the learned potential PET-OMat"}, "values": {"electronic_permittivity": 6.91, "refractive_index": 2.63, "principal_refractive_indices": [2.611, 2.611, 2.663], "birefringence": 0.052, "reflectance_below_the_gap": 0.201, "electronic_polarisability_Å3_per_formula_unit": 17.1, "electronic_permittivity_tensor": [[6.82, 0, 0], [0, 6.82, 0], [0, 0, 7.09]], "born_charges_e": [{"site": "Ca", "mean": 2.36, "tensor": [[2.27, 0, 0], [0, 2.27, 0], [0, 0, 2.54]]}, {"site": "Mg", "mean": 1.77, "tensor": [[1.8, 0, 0], [0, 1.8, 0], [0, 0, 1.72]]}, {"site": "P", "mean": -2.95, "tensor": [[-2.93, 0, 0], [0, -2.93, 0], [0, 0, -3.0]]}]}, "ground_state": {"method": "r²SCAN", "program": "dft", "energy_above_hull_meV_per_atom": 0, "magnetic_order": "none"}, "run_times": {"this_property": ["HSE06 single point (5 atoms, 75 k-points): 8 s on 16 vCPUs (AMD EPYC).", "HSE06 DFPT permittivity and Born charges with their ground state (5 atoms, 75 k-points, further k-points of its own for the field's response): 57 s on 16 vCPUs (Intel Xeon).", "Together these used 17 vCPU-minutes."]}}